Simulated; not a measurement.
{"formula": "Ca2Rh2Ga3Sn", "space_group": "Cm", "property": "electric field gradients and quadrupole couplings", "method": {"name": "r²SCAN", "program": "dft", "known_error": "In our tests on 74 crystals, 83 quadrupole couplings of various elements lay typically 10% from the measured ones, and within 25% four times in five, though small ones can be far off."}, "notes": ["The gradients are for atoms at rest. Vzz is the tensor's principal value of largest size. A coupling is the size of eQVzz/h, for the isotope's tabulated quadrupole moment Q (Stone, IAEA, INDC(NDS)-0833, 2021). A site's number counts its element's sites in the structure's order.", "Spin–orbit coupling is left out, which can move the gradients at and beside Sn. In our tests it moved some heavy elements' by next to nothing, and Bi's in Bi₂Se₃ by over half."], "caution": "Some of these results are doubtful; see the notes after them.", "structure": {"cell": {"a": 10.474, "b": 4.225, "c": 7.151, "beta": 90.23}, "sites": [["Ca", "2a", 0, 0, 0], ["Ca", "2a", 0.1297, 0, 0.5221], ["Rh", "2a", 0.2725, 0, 0.0119], ["Rh", "2a", 0.8475, 0, 0.5263], ["Ga", "2a", 0.4035, 0, 0.7143], ["Ga", "2a", 0.7172, 0, 0.8257], ["Ga", "2a", 0.7204, 0, 0.2098], ["Sn", "2a", 0.4203, 0, 0.3171]], "relaxed_in": "r²SCAN", "starting_structure": "a calculated one from the Open Quantum Materials Database"}, "values": {"sites": {"Ca1": {"Vzz_1e21_V_per_m2": -2.77, "asymmetry": 0.8, "isotope": "43Ca", "quadrupole_coupling_size_MHz": 2.73, "highest_NQR_line_MHz": 0.545}, "Ca2": {"Vzz_1e21_V_per_m2": -2.83, "asymmetry": 1.0, "isotope": "43Ca", "quadrupole_coupling_size_MHz": 2.79, "highest_NQR_line_MHz": 0.534}, "Rh1": {"Vzz_1e21_V_per_m2": 4.31, "asymmetry": 0.7}, "Rh2": {"Vzz_1e21_V_per_m2": -3.85, "asymmetry": 0.94}, "Ga1": {"Vzz_1e21_V_per_m2": 7.15, "asymmetry": 0.3, "Vzz_axis": "along a", "isotope": "69Ga", "quadrupole_coupling_size_MHz": 29.6, "highest_NQR_line_MHz": 15.0}, "Ga2": {"Vzz_1e21_V_per_m2": 8.07, "asymmetry": 0.1, "Vzz_axis": "at 65° to its shortest bond (to Rh)", "isotope": "69Ga", "quadrupole_coupling_size_MHz": 33.4, "highest_NQR_line_MHz": 16.7}, "Ga3": {"Vzz_1e21_V_per_m2": 8.33, "asymmetry": 0.16, "Vzz_axis": "along a", "isotope": "69Ga", "quadrupole_coupling_size_MHz": 34.4, "highest_NQR_line_MHz": 17.3}, "Sn": {"Vzz_1e21_V_per_m2": 12.6, "asymmetry": 0.0}}}, "ground_state": {"method": "r²SCAN", "program": "dft", "energy_above_hull_meV_per_atom": 41, "magnetic_order": "none"}, "notes_on_the_results": {"notes": ["By Löwdin's projections, Ga1's p orbital along the axis of Vzz holds 0.70 electrons, and the two across it 0.77 each on average; Ga2's p orbital along the axis of Vzz holds 0.69 electrons, and the two across it 0.78 each on average; Ga3's p orbital along the axis of Vzz holds 0.67 electrons, and the two across it 0.78 each on average. These counts move charge from anions to cations, so they compare only between sites with like neighbours, and to about 0.03 electron. In our tests an imbalance of under 0.2 electron followed the gradient poorly.", "At Ca1, Ca2, Rh1, Rh2 and Sn, a coarser mesh of k-points may change the gradient by up to a quarter, or by 0.04 × 10²¹ V/m² where it is small.", "Where the asymmetry is near 1, Vzz's sign and axis say little."]}, "run_times": {"this_property": ["r²SCAN single point with electric field gradients, 2 runs (8 atoms): 29 s (1,296 k-points) and 52 s (2,520 k-points) on 16 vCPUs (AMD EPYC).", "r²SCAN single point (8 atoms, 576 k-points): 23 s on 16 vCPUs (AMD EPYC).", "Together these used 28 vCPU-minutes."]}}